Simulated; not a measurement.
{"material": "amorphous Al₀.₅Y₀.₅O₁.₀₉N₀.₂₇ on GaN", "family": "amorphous insulators on GaN and silicon carbide", "design": {"channel": "GaN", "host": "Y", "guest": "Al", "share": 0.5, "nitrogen": 0.2}, "what": "one periodic stack of amorphous Al₀.₅Y₀.₅O₁.₀₉N₀.₂₇ and GaN(0001), with two interfaces", "formula": "Al25Ga120Y25H18N136O60", "method": "Quenched from the melt with the learned potential PET-MAD, and partly relaxed in r²SCAN with the channel's inner planes held. The barriers use this stack's line-up, HSE06 edges for the channel, and dielectric-dependent PBE0 edges for the vibrating glass. The channel is two mirrored halves, whose backs are capped with hydrogen and face each other across a gap.", "check_against_measurements": {"summary": "Barriers for holes were compared with 18 photoemission values from three groups, mostly of simple oxides on GaN. A change of insulator within one group's values was 0.63 eV off, against 1.03 eV for predicting no change, but among the metal oxides alone it was hardly better than predicting no change. Barriers for electrons failed the same check (1.6 eV off, no better than no change), and oxynitrides, the interface's own dipole and the other properties are unchecked.", "properties": {"barrier for holes": {"bar": "missed, with an error in a change of 0.63 eV, where 0.5 was allowed and predicting no change gives 1.03", "least_change_taken_as_resolved": "0.65 eV"}}, "failed": {"barrier for electrons": "an error in a change of 1.63 eV, against a bar of 0.50 and 1.60 for predicting no change"}}, "known_limit": "Against 12 measured cases on GaN and SiC, ten of this method's conduction edges were within about 0.8 eV, as often high as low. MgO's was about 3 eV too low, and that of an oxide of Al and Ti 1.5 eV too high. So a change in the barrier for electrons between insulators was no better than predicting none.", "caveats": ["By our own rule, a cell is partly crystallised if its cations' strongest Bragg peak is over half a perfect crystal's. Glassy ones have 0.15 to 0.4 of it, and some lie between.", "The hybrid's gaps of these glasses can miss those of real films by about 2 eV either way. Silica's is 9.9 eV against a measured 8.9 (Afanas'ev and Stesmans, 2000), and MgO's barriers on GaN are 2.3 eV for holes and 0.1 for electrons, against a measured 1.2 and 2.8 (Supardan and colleagues, 2019)."], "against_photoemission": "This very pair wasn't compared. In the check's Al₂O₃ on GaN, the insulator's conduction edge over the channel's valence edge is 0.13 eV above the median of 3 series of measurements (whose values span 0.8 eV), and the barrier for holes is within 0.1 eV of the median of 2 series of measurements (whose values span 0.8 eV). In the check's Al₀.₆₄Ti₀.₃₆O₁.₆₈ on GaN, the insulator's conduction edge over the channel's valence edge is 1.55 eV above one group's measured value, and the barrier for holes is 0.66 eV above one group's measured value. Nitrogen moves the valence edge, and this design may miss by another amount.", "quench_ps": 13.8, "partly_crystallised": false, "strongest_bragg_peak_of_the_cations": 0.294, "barriers_ev": {"electrons": 1.932, "holes": -0.183}, "r2scan_gap_at_one_k_point_ev": 1.186, "largest_force_left_ev_angstrom": 0.143, "structure_from_learned_potential": {"lattice_angstrom": [[9.567, 5.524, 0.0], [-9.567, 5.524, 0.0], [0.0, 0.0, 46.737]], "sites_fractional": [["Ga", 0.9952, 0.4974, 0.5995], ["Ga", 0.1578, 0.8315, 0.6017], ["Ga", 0.9918, 0.9932, 0.6029], ["Ga", 0.167, 0.3314, 0.6043], ["Ga", 0.3259, 0.6642, 0.6014], ["Ga", 0.3268, 0.1637, 0.5943], ["Ga", 0.495, 0.4932, 0.5975], ["Ga", 0.6606, 0.8289, 0.5998], ["Ga", 0.493, 0.9985, 0.6001], ["Ga", 0.663, 0.3256, 0.5984], ["Ga", 0.8262, 0.6607, 0.6004], ["Ga", 0.8327, 0.1637, 0.5989], ["N", 0.1615, 0.6655, 0.587], ["N", 0.3248, 0.9931, 0.5855], ["N", 0.1539, 0.163, 0.5869], ["N", 0.3278, 0.4976, 0.5877], ["N", 0.4935, 0.8295, 0.5873], ["N", 0.5004, 0.3307, 0.5846], ["N", 0.6612, 0.6628, 0.5861], ["N", 0.8285, 0.9941, 0.5869], ["N", 0.664, 0.161, 0.5853], ["N", 0.8289, 0.4958, 0.5861], ["N", 0.9921, 0.8294, 0.5869], ["N", 0.0026, 0.3333, 0.5882], ["Ga", 0.1664, 0.6672, 0.545], ["Ga", 0.3322, 0.9977, 0.5441], ["Ga", 0.1627, 0.1663, 0.5449], ["Ga", 0.3315, 0.4996, 0.5452], ["Ga", 0.4991, 0.8327, 0.5451], ["Ga", 0.5012, 0.3337, 0.5433], ["Ga", 0.6668, 0.6667, 0.5444], ["Ga", 0.8333, 0.9988, 0.5449], ["Ga", 0.6662, 0.1657, 0.5441], ["Ga", 0.8331, 0.5, 0.5444], ["Ga", 0.9995, 0.8335, 0.5452], ["Ga", 0.0014, 0.3337, 0.5453], ["N", 0.0, 0.5, 0.5311], ["N", 0.1667, 0.8333, 0.5311], ["N", 0.0, 0.0, 0.5311], ["N", 0.1667, 0.3333, 0.5311], ["N", 0.3333, 0.6667, 0.5311], ["N", 0.3333, 0.1667, 0.5311], ["N", 0.5, 0.5, 0.5311], ["N", 0.6667, 0.8333, 0.5311], ["N", 0.5, 0.0, 0.5311], ["N", 0.6667, 0.3333, 0.5311], ["N", 0.8333, 0.6667, 0.5311], ["N", 0.8333, 0.1667, 0.5311], ["Ga", 0.0, 0.5, 0.4892], ["Ga", 0.1667, 0.8333, 0.4892], ["Ga", 0.0, 0.0, 0.4892], ["Ga", 0.1667, 0.3333, 0.4892], ["Ga", 0.3333, 0.6667, 0.4892], ["Ga", 0.3333, 0.1667, 0.4892], ["Ga", 0.5, 0.5, 0.4892], ["Ga", 0.6667, 0.8333, 0.4892], ["Ga", 0.5, 0.0, 0.4892], ["Ga", 0.6667, 0.3333, 0.4892], ["Ga", 0.8333, 0.6667, 0.4892], ["Ga", 0.8333, 0.1667, 0.4892], ["N", 0.1667, 0.6667, 0.4755], ["N", 0.3333, 1.0, 0.4755], ["N", 0.1667, 0.1667, 0.4755], ["N", 0.3333, 0.5, 0.4755], ["N", 0.5, 0.8333, 0.4755], ["N", 0.5, 0.3333, 0.4755], ["N", 0.6667, 0.6667, 0.4755], ["N", 0.8333, 1.0, 0.4755], ["N", 0.6667, 0.1667, 0.4755], ["N", 0.8333, 0.5, 0.4755], ["N", 0.0, 0.8333, 0.4755], ["N", 1.0, 0.3333, 0.4755], ["Ga", 0.1667, 0.6667, 0.4336], ["Ga", 0.3333, 1.0, 0.4336], ["Ga", 0.1667, 0.1667, 0.4336], ["Ga", 0.3333, 0.5, 0.4336], ["Ga", 0.5, 0.8333, 0.4336], ["Ga", 0.5, 0.3333, 0.4336], ["Ga", 0.6667, 0.6667, 0.4336], ["Ga", 0.8333, 1.0, 0.4336], ["Ga", 0.6667, 0.1667, 0.4336], ["Ga", 0.8333, 0.5, 0.4336], ["Ga", 0.0, 0.8333, 0.4336], ["Ga", 1.0, 0.3333, 0.4336], ["N", 0.0, 0.5, 0.4199], ["N", 0.1667, 0.8333, 0.4199], ["N", 0.0, 0.0, 0.4199], ["N", 0.1667, 0.3333, 0.4199], ["N", 0.3333, 0.6667, 0.4199], ["N", 0.3333, 0.1667, 0.4199], ["N", 0.5, 0.5, 0.4199], ["N", 0.6667, 0.8333, 0.4199], ["N", 0.5, 0.0, 0.4199], ["N", 0.6667, 0.3333, 0.4199], ["N", 0.8333, 0.6667, 0.4199], ["N", 0.8333, 0.1667, 0.4199], ["Ga", 0.0, 0.5, 0.3781], ["Ga", 0.1667, 0.8333, 0.3781], ["Ga", 0.0, 0.0, 0.3781], ["Ga", 0.1667, 0.3333, 0.3781], ["Ga", 0.3333, 0.6667, 0.3781], ["Ga", 0.3333, 0.1667, 0.3781], ["Ga", 0.5, 0.5, 0.3781], ["Ga", 0.6667, 0.8333, 0.3781], ["Ga", 0.5, 0.0, 0.3781], ["Ga", 0.6667, 0.3333, 0.3781], ["Ga", 0.8333, 0.6667, 0.3781], ["Ga", 0.8333, 0.1667, 0.3781], ["N", 0.1667, 0.6667, 0.3644], ["N", 0.3333, 1.0, 0.3644], ["N", 0.1667, 0.1667, 0.3644], ["N", 0.3333, 0.5, 0.3644], ["N", 0.5, 0.8333, 0.3644], ["N", 0.5, 0.3333, 0.3644], ["N", 0.6667, 0.6667, 0.3644], ["N", 0.8333, 1.0, 0.3644], ["N", 0.6667, 0.1667, 0.3644], ["N", 0.8333, 0.5, 0.3644], ["N", 0.0, 0.8333, 0.3644], ["N", 1.0, 0.3333, 0.3644], ["H", 0.3333, 1.0, 0.3425], ["H", 0.1667, 0.1667, 0.3425], ["H", 0.3333, 0.5, 0.3425], ["H", 0.5, 0.8333, 0.3425], ["H", 0.6667, 0.6667, 0.3425], ["H", 0.6667, 0.1667, 0.3425], ["H", 0.8333, 0.5, 0.3425], ["H", 0.0, 0.8333, 0.3425], ["H", 1.0, 0.3333, 0.3425], ["Ga", 0.0123, 0.5116, 0.9936], ["Ga", 0.1741, 0.8377, 0.0019], ["Ga", 0.0139, 0.0068, 0.0005], ["Ga", 0.1792, 0.3455, 0.9997], ["Ga", 0.3402, 0.6765, 0.0027], ["Ga", 0.3413, 0.1742, 0.0031], ["Ga", 0.5108, 0.5148, 0.9975], ["Ga", 0.6823, 0.8443, 0.9978], ["Ga", 0.5047, 0.0013, 0.0071], ["Ga", 0.6759, 0.3415, 0.007], ["Ga", 0.8416, 0.6735, 0.995], ["Ga", 0.8504, 0.173, 0.9982], ["N", 0.1692, 0.6697, 0.0144], ["N", 0.3414, 0.0063, 0.0158], ["N", 0.1764, 0.1771, 0.0148], ["N", 0.3438, 0.5093, 0.0136], ["N", 0.5136, 0.8406, 0.015], ["N", 0.5095, 0.3442, 0.0136], ["N", 0.6772, 0.6738, 0.0128], ["N", 0.8466, 0.0095, 0.0142], ["N", 0.6763, 0.1714, 0.0114], ["N", 0.844, 0.5074, 0.0114], ["N", 0.0065, 0.8366, 0.0138], ["N", 0.0088, 0.3454, 0.012], ["Ga", 0.1658, 0.6659, 0.0556], ["Ga", 0.3323, 0.9998, 0.0572], ["Ga", 0.1661, 0.1676, 0.056], ["Ga", 0.3346, 0.5003, 0.0554], ["Ga", 0.5022, 0.8321, 0.0567], ["Ga", 0.4999, 0.3358, 0.0563], ["Ga", 0.6687, 0.6677, 0.0543], ["Ga", 0.8347, 0.0006, 0.0553], ["Ga", 0.6697, 0.1672, 0.0568], ["Ga", 0.8391, 0.5055, 0.0549], ["Ga", 0.9996, 0.8334, 0.0552], ["Ga", 0.0019, 0.3363, 0.0542], ["N", 0.0, 0.5, 0.0693], ["N", 0.1667, 0.8333, 0.0693], ["N", 0.0, 0.0, 0.0693], ["N", 0.1667, 0.3333, 0.0693], ["N", 0.3333, 0.6667, 0.0693], ["N", 0.3333, 0.1667, 0.0693], ["N", 0.5, 0.5, 0.0693], ["N", 0.6667, 0.8333, 0.0693], ["N", 0.5, 0.0, 0.0693], ["N", 0.6667, 0.3333, 0.0693], ["N", 0.8333, 0.6667, 0.0693], ["N", 0.8333, 0.1667, 0.0693], ["Ga", 0.0, 0.5, 0.1111], ["Ga", 0.1667, 0.8333, 0.1111], ["Ga", 0.0, 0.0, 0.1111], ["Ga", 0.1667, 0.3333, 0.1111], ["Ga", 0.3333, 0.6667, 0.1111], ["Ga", 0.3333, 0.1667, 0.1111], ["Ga", 0.5, 0.5, 0.1111], ["Ga", 0.6667, 0.8333, 0.1111], ["Ga", 0.5, 0.0, 0.1111], ["Ga", 0.6667, 0.3333, 0.1111], ["Ga", 0.8333, 0.6667, 0.1111], ["Ga", 0.8333, 0.1667, 0.1111], ["N", 0.1667, 0.6667, 0.1248], ["N", 0.3333, 1.0, 0.1248], ["N", 0.1667, 0.1667, 0.1248], ["N", 0.3333, 0.5, 0.1248], ["N", 0.5, 0.8333, 0.1248], ["N", 0.5, 0.3333, 0.1248], ["N", 0.6667, 0.6667, 0.1248], ["N", 0.8333, 1.0, 0.1248], ["N", 0.6667, 0.1667, 0.1248], ["N", 0.8333, 0.5, 0.1248], ["N", 0.0, 0.8333, 0.1248], ["N", 1.0, 0.3333, 0.1248], ["Ga", 0.1667, 0.6667, 0.1667], ["Ga", 0.3333, 1.0, 0.1667], ["Ga", 0.1667, 0.1667, 0.1667], ["Ga", 0.3333, 0.5, 0.1667], ["Ga", 0.5, 0.8333, 0.1667], ["Ga", 0.5, 0.3333, 0.1667], ["Ga", 0.6667, 0.6667, 0.1667], ["Ga", 0.8333, 1.0, 0.1667], ["Ga", 0.6667, 0.1667, 0.1667], ["Ga", 0.8333, 0.5, 0.1667], ["Ga", 0.0, 0.8333, 0.1667], ["Ga", 1.0, 0.3333, 0.1667], ["N", 0.0, 0.5, 0.1804], ["N", 0.1667, 0.8333, 0.1804], ["N", 0.0, 0.0, 0.1804], ["N", 0.1667, 0.3333, 0.1804], ["N", 0.3333, 0.6667, 0.1804], ["N", 0.3333, 0.1667, 0.1804], ["N", 0.5, 0.5, 0.1804], ["N", 0.6667, 0.8333, 0.1804], ["N", 0.5, 0.0, 0.1804], ["N", 0.6667, 0.3333, 0.1804], ["N", 0.8333, 0.6667, 0.1804], ["N", 0.8333, 0.1667, 0.1804], ["Ga", 0.0, 0.5, 0.2223], ["Ga", 0.1667, 0.8333, 0.2223], ["Ga", 0.0, 0.0, 0.2223], ["Ga", 0.1667, 0.3333, 0.2223], ["Ga", 0.3333, 0.6667, 0.2223], ["Ga", 0.3333, 0.1667, 0.2223], ["Ga", 0.5, 0.5, 0.2223], ["Ga", 0.6667, 0.8333, 0.2223], ["Ga", 0.5, 0.0, 0.2223], ["Ga", 0.6667, 0.3333, 0.2223], ["Ga", 0.8333, 0.6667, 0.2223], ["Ga", 0.8333, 0.1667, 0.2223], ["N", 0.1667, 0.6667, 0.236], ["N", 0.3333, 1.0, 0.236], ["N", 0.1667, 0.1667, 0.236], ["N", 0.3333, 0.5, 0.236], ["N", 0.5, 0.8333, 0.236], ["N", 0.5, 0.3333, 0.236], ["N", 0.6667, 0.6667, 0.236], ["N", 0.8333, 1.0, 0.236], ["N", 0.6667, 0.1667, 0.236], ["N", 0.8333, 0.5, 0.236], ["N", 0.0, 0.8333, 0.236], ["N", 1.0, 0.3333, 0.236], ["H", 0.3333, 1.0, 0.2578], ["H", 0.1667, 0.1667, 0.2578], ["H", 0.3333, 0.5, 0.2578], ["H", 0.5, 0.8333, 0.2578], ["H", 0.6667, 0.6667, 0.2578], ["H", 0.6667, 0.1667, 0.2578], ["H", 0.8333, 0.5, 0.2578], ["H", 0.0, 0.8333, 0.2578], ["H", 1.0, 0.3333, 0.2578], ["O", 0.9894, 0.5167, 0.6402], ["O", 0.9659, 0.9621, 0.643], ["O", 0.7879, 0.3858, 0.8513], ["O", 0.686, 0.3361, 0.7954], ["N", 0.2625, 0.0543, 0.9104], ["Al", 0.6386, 0.6377, 0.6517], ["O", 0.9862, 0.2555, 0.702], ["O", 0.8277, 0.1576, 0.6381], ["O", 0.2137, 0.8675, 0.963], ["O", 0.7503, 0.1466, 0.8844], ["O", 0.6771, 0.0572, 0.6827], ["Al", 0.062, 0.9741, 0.8376], ["N", 0.1364, 0.8256, 0.6429], ["O", 0.1133, 0.753, 0.9148], ["Al", 0.8196, 0.4844, 0.6535], ["O", 0.593, 0.7504, 0.8099], ["Y", 0.7512, 0.6057, 0.7143], ["Al", 0.7503, 0.852, 0.7482], ["Al", 0.9466, 0.6307, 0.9316], ["O", 0.1685, 0.0348, 0.7381], ["Al", 0.3534, 0.3242, 0.6537], ["O", 0.8099, 0.1864, 0.8181], ["O", 0.3812, 0.7808, 0.7708], ["O", 0.3477, 0.717, 0.9652], ["N", 0.9475, 0.7797, 0.6959], ["O", 0.3676, 0.3766, 0.8967], ["O", 0.3491, 0.5303, 0.782], ["O", 0.3677, 0.24, 0.6842], ["Al", 0.4814, 0.5167, 0.8744], ["Y", 0.1287, 0.8034, 0.7189], ["O", 0.791, 0.4965, 0.746], ["O", 0.6398, 0.7933, 0.6398], ["Y", 0.3253, 0.9646, 0.8224], ["Al", 0.1902, 0.8918, 0.8894], ["O", 0.0358, 0.2138, 0.911], ["Y", 0.261, 0.344, 0.8173], ["Y", 0.8008, 0.753, 0.8798], ["O", 0.2892, 0.6484, 0.9147], ["O", 0.6107, 0.1776, 0.7315], ["Al", 0.5014, 0.7183, 0.777], ["O", 0.4827, 0.394, 0.8082], ["O", 0.4955, 0.4807, 0.638], ["O", 0.2986, 0.6707, 0.6419], ["Y", 0.7645, 0.0395, 0.922], ["Y", 0.1102, 0.4428, 0.922], ["N", 0.7066, 0.8623, 0.9586], ["O", 0.0779, 0.7243, 0.7622], ["O", 0.3476, 0.9648, 0.7044], ["Y", 0.5051, 0.7181, 0.9353], ["Y", 0.4548, 0.3289, 0.9332], ["Y", 0.993, 0.6032, 0.8513], ["Al", 0.9652, 0.8075, 0.6576], ["Al", 0.2058, 0.0115, 0.9475], ["Al", 0.6733, 0.151, 0.6515], ["O", 0.8499, 0.5769, 0.8967], ["Y", 0.2969, 0.6583, 0.8664], ["O", 0.3487, 0.1621, 0.9643], ["O", 0.5369, 0.1118, 0.8399], ["O", 0.8499, 0.8164, 0.7739], ["Al", 0.9858, 0.7818, 0.7846], ["O", 0.3653, 0.5136, 0.8491], ["N", 0.9562, 0.4032, 0.7669], ["Al", 0.845, 0.472, 0.7787], ["O", 0.2338, 0.25, 0.7718], ["O", 0.5686, 0.6781, 0.8922], ["O", 0.8873, 0.613, 0.8041], ["Al", 0.4792, 0.6292, 0.7157], ["N", 0.8567, 0.6903, 0.9549], ["O", 0.0452, 0.8359, 0.8648], ["O", 0.1806, 0.3377, 0.9597], ["Al", 0.7084, 0.4271, 0.88], ["Al", 0.691, 0.2452, 0.8265], ["Al", 0.2207, 0.0722, 0.775], ["O", 0.2542, 0.0881, 0.8481], ["O", 0.8878, 0.1805, 0.959], ["Al", 0.3679, 0.4233, 0.7551], ["O", 0.3255, 0.881, 0.8707], ["Y", 0.1692, 0.4457, 0.6865], ["N", 0.1126, 0.9416, 0.802], ["O", 0.1403, 0.6306, 0.6908], ["N", 0.039, 0.5535, 0.9532], ["Y", 0.8713, 0.0542, 0.6763], ["O", 0.0904, 0.3917, 0.8152], ["N", 0.5939, 0.6717, 0.7468], ["O", 0.8641, 0.9099, 0.9109], ["O", 0.5896, 0.6261, 0.6873], ["O", 0.4956, 0.3697, 0.751], ["N", 0.8048, 0.6409, 0.6416], ["Y", 0.4134, 0.179, 0.7251], ["Y", 0.3222, 0.0313, 0.6607], ["Y", 0.4979, 0.8425, 0.6654], ["O", 0.7875, 0.4481, 0.6895], ["Y", 0.0497, 0.1542, 0.7383], ["O", 0.3277, 0.1849, 0.6322], ["Al", 0.0429, 0.176, 0.9483], ["O", 0.6962, 0.3183, 0.6384], ["N", 0.0286, 0.1215, 0.8454], ["Al", 0.2179, 0.7242, 0.9431], ["Y", 0.8203, 0.331, 0.7237], ["O", 0.6376, 0.5221, 0.861], ["N", 0.4972, 0.0178, 0.6401], ["Y", 0.8002, 0.9645, 0.8087], ["O", 0.6635, 0.9273, 0.7669], ["Al", 0.8632, 0.855, 0.947], ["Al", 0.1425, 0.6699, 0.6543], ["Y", 0.9439, 0.2609, 0.8602], ["Y", 0.5098, 0.9525, 0.7402], ["N", 0.3111, 0.4586, 0.72], ["Al", 0.5128, 0.2901, 0.7837], ["O", 0.2046, 0.3456, 0.6455], ["O", 0.8374, 0.8188, 0.8356], ["Y", 0.5201, 0.0738, 0.888], ["O", 0.5031, 0.514, 0.9581], ["N", 0.3983, 0.1014, 0.7782], ["O", 0.5947, 0.3011, 0.9036], ["O", 0.8537, 0.9717, 0.721], ["N", 0.077, 0.4886, 0.8757], ["O", 0.9463, 0.1303, 0.7777], ["Al", 0.951, 0.2787, 0.7925], ["O", 0.543, 0.9344, 0.9182], ["Y", 0.1769, 0.5976, 0.7842], ["Y", 0.6686, 0.6071, 0.8121], ["Y", 0.1866, 0.1717, 0.8841], ["O", 0.4671, 0.7802, 0.7086], ["O", 0.1939, 0.7013, 0.8263], ["N", 0.0399, 0.0138, 0.9593]]}, "structure_after_r2scan": {"lattice_angstrom": [[9.567, 5.524, 0.0], [-9.567, 5.524, 0.0], [0.0, 0.0, 46.737]], "sites_fractional": [["Ga", 0.9931, 0.4964, 0.5998], ["Ga", 0.1557, 0.83, 0.6018], ["Ga", 0.9901, 0.9921, 0.6028], ["Ga", 0.1652, 0.3303, 0.6044], ["Ga", 0.324, 0.6632, 0.6016], ["Ga", 0.3252, 0.1626, 0.5948], ["Ga", 0.4929, 0.4919, 0.598], ["Ga", 0.6586, 0.8281, 0.6002], ["Ga", 0.4902, 0.9973, 0.6004], ["Ga", 0.6612, 0.3245, 0.5987], ["Ga", 0.8237, 0.6594, 0.6006], ["Ga", 0.8305, 0.1623, 0.5991], ["N", 0.1596, 0.664, 0.5869], ["N", 0.3227, 0.9925, 0.5855], ["N", 0.1526, 0.1623, 0.5869], ["N", 0.3264, 0.4968, 0.5877], ["N", 0.4918, 0.8285, 0.5874], ["N", 0.4987, 0.33, 0.5848], ["N", 0.6589, 0.6619, 0.5862], ["N", 0.8266, 0.993, 0.587], ["N", 0.6623, 0.1603, 0.5854], ["N", 0.827, 0.4947, 0.5861], ["N", 0.99, 0.8281, 0.5868], ["N", 0.0006, 0.3323, 0.5883], ["Ga", 0.1661, 0.6671, 0.5452], ["Ga", 0.332, 0.9977, 0.5443], ["Ga", 0.1625, 0.1662, 0.5451], ["Ga", 0.3314, 0.4996, 0.5454], ["Ga", 0.4989, 0.8327, 0.5453], ["Ga", 0.5011, 0.3337, 0.5436], ["Ga", 0.6664, 0.6667, 0.5447], ["Ga", 0.833, 0.9986, 0.5452], ["Ga", 0.666, 0.1656, 0.5444], ["Ga", 0.8329, 0.4999, 0.5446], ["Ga", 0.9992, 0.8333, 0.5453], ["Ga", 0.0012, 0.3336, 0.5456], ["N", 0.0, 0.5, 0.5311], ["N", 0.1667, 0.8333, 0.5311], ["N", 0.0, 0.0, 0.5311], ["N", 0.1667, 0.3333, 0.5311], ["N", 0.3333, 0.6667, 0.5311], ["N", 0.3333, 0.1667, 0.5311], ["N", 0.5, 0.5, 0.5311], ["N", 0.6667, 0.8333, 0.5311], ["N", 0.5, 0.0, 0.5311], ["N", 0.6667, 0.3333, 0.5311], ["N", 0.8333, 0.6667, 0.5311], ["N", 0.8333, 0.1667, 0.5311], ["Ga", 0.0, 0.5, 0.4892], ["Ga", 0.1667, 0.8333, 0.4892], ["Ga", 0.0, 0.0, 0.4892], ["Ga", 0.1667, 0.3333, 0.4892], ["Ga", 0.3333, 0.6667, 0.4892], ["Ga", 0.3333, 0.1667, 0.4892], ["Ga", 0.5, 0.5, 0.4892], ["Ga", 0.6667, 0.8333, 0.4892], ["Ga", 0.5, 0.0, 0.4892], ["Ga", 0.6667, 0.3333, 0.4892], ["Ga", 0.8333, 0.6667, 0.4892], ["Ga", 0.8333, 0.1667, 0.4892], ["N", 0.1667, 0.6667, 0.4755], ["N", 0.3333, 1.0, 0.4755], ["N", 0.1667, 0.1667, 0.4755], ["N", 0.3333, 0.5, 0.4755], ["N", 0.5, 0.8333, 0.4755], ["N", 0.5, 0.3333, 0.4755], ["N", 0.6667, 0.6667, 0.4755], ["N", 0.8333, 1.0, 0.4755], ["N", 0.6667, 0.1667, 0.4755], ["N", 0.8333, 0.5, 0.4755], ["N", 0.0, 0.8333, 0.4755], ["N", 1.0, 0.3333, 0.4755], ["Ga", 0.1667, 0.6667, 0.4336], ["Ga", 0.3333, 1.0, 0.4336], ["Ga", 0.1667, 0.1667, 0.4336], ["Ga", 0.3333, 0.5, 0.4336], ["Ga", 0.5, 0.8333, 0.4336], ["Ga", 0.5, 0.3333, 0.4336], ["Ga", 0.6667, 0.6667, 0.4336], ["Ga", 0.8333, 1.0, 0.4336], ["Ga", 0.6667, 0.1667, 0.4336], ["Ga", 0.8333, 0.5, 0.4336], ["Ga", 0.0, 0.8333, 0.4336], ["Ga", 1.0, 0.3333, 0.4336], ["N", 0.0, 0.5, 0.4199], ["N", 0.1667, 0.8333, 0.4199], ["N", 0.0, 0.0, 0.4199], ["N", 0.1667, 0.3333, 0.4199], ["N", 0.3333, 0.6667, 0.4199], ["N", 0.3333, 0.1667, 0.4199], ["N", 0.5, 0.5, 0.4199], ["N", 0.6667, 0.8333, 0.4199], ["N", 0.5, 0.0, 0.4199], ["N", 0.6667, 0.3333, 0.4199], ["N", 0.8333, 0.6667, 0.4199], ["N", 0.8333, 0.1667, 0.4199], ["Ga", 0.0, 0.5, 0.3781], ["Ga", 0.1667, 0.8333, 0.3781], ["Ga", 0.0, 0.0, 0.3781], ["Ga", 0.1667, 0.3333, 0.3781], ["Ga", 0.3333, 0.6667, 0.3781], ["Ga", 0.3333, 0.1667, 0.3781], ["Ga", 0.5, 0.5, 0.3781], ["Ga", 0.6667, 0.8333, 0.3781], ["Ga", 0.5, 0.0, 0.3781], ["Ga", 0.6667, 0.3333, 0.3781], ["Ga", 0.8333, 0.6667, 0.3781], ["Ga", 0.8333, 0.1667, 0.3781], ["N", 0.1667, 0.6667, 0.3644], ["N", 0.3333, 1.0, 0.3644], ["N", 0.1667, 0.1667, 0.3644], ["N", 0.3333, 0.5, 0.3644], ["N", 0.5, 0.8333, 0.3644], ["N", 0.5, 0.3333, 0.3644], ["N", 0.6667, 0.6667, 0.3644], ["N", 0.8333, 1.0, 0.3644], ["N", 0.6667, 0.1667, 0.3644], ["N", 0.8333, 0.5, 0.3644], ["N", 0.0, 0.8333, 0.3644], ["N", 1.0, 0.3333, 0.3644], ["H", 0.3333, 1.0, 0.3425], ["H", 0.1667, 0.1667, 0.3425], ["H", 0.3333, 0.5, 0.3425], ["H", 0.5, 0.8333, 0.3425], ["H", 0.6667, 0.6667, 0.3425], ["H", 0.6667, 0.1667, 0.3425], ["H", 0.8333, 0.5, 0.3425], ["H", 0.0, 0.8333, 0.3425], ["H", 1.0, 0.3333, 0.3425], ["Ga", 0.0103, 0.5104, 0.9934], ["Ga", 0.1722, 0.8353, 0.0017], ["Ga", 0.0111, 0.004, 0.0003], ["Ga", 0.1771, 0.3427, 0.9994], ["Ga", 0.3376, 0.6744, 0.0021], ["Ga", 0.3386, 0.1714, 0.0031], ["Ga", 0.5088, 0.5124, 0.997], ["Ga", 0.6796, 0.8419, 0.9977], ["Ga", 0.5023, 0.999, 0.0064], ["Ga", 0.6739, 0.34, 0.0067], ["Ga", 0.84, 0.6718, 0.995], ["Ga", 0.8488, 0.171, 0.9982], ["N", 0.1677, 0.668, 0.0144], ["N", 0.3398, 0.0042, 0.0158], ["N", 0.174, 0.1748, 0.0148], ["N", 0.3417, 0.5075, 0.0134], ["N", 0.511, 0.8386, 0.0149], ["N", 0.5072, 0.3418, 0.0136], ["N", 0.6751, 0.6712, 0.0128], ["N", 0.8445, 0.0075, 0.0142], ["N", 0.6746, 0.1696, 0.0115], ["N", 0.8425, 0.5057, 0.0116], ["N", 0.0054, 0.8351, 0.014], ["N", 0.0075, 0.3438, 0.012], ["Ga", 0.1656, 0.6658, 0.0554], ["Ga", 0.3322, 0.9996, 0.057], ["Ga", 0.1656, 0.1674, 0.0558], ["Ga", 0.3344, 0.5002, 0.055], ["Ga", 0.502, 0.832, 0.0563], ["Ga", 0.4996, 0.3357, 0.056], ["Ga", 0.6683, 0.6673, 0.054], ["Ga", 0.8345, 0.0003, 0.0551], ["Ga", 0.6694, 0.1668, 0.0564], ["Ga", 0.8389, 0.5054, 0.0547], ["Ga", 0.9995, 0.8332, 0.0551], ["Ga", 0.0019, 0.3363, 0.054], ["N", 0.0, 0.5, 0.0693], ["N", 0.1667, 0.8333, 0.0693], ["N", 0.0, 0.0, 0.0693], ["N", 0.1667, 0.3333, 0.0693], ["N", 0.3333, 0.6667, 0.0693], ["N", 0.3333, 0.1667, 0.0693], ["N", 0.5, 0.5, 0.0693], ["N", 0.6667, 0.8333, 0.0693], ["N", 0.5, 0.0, 0.0693], ["N", 0.6667, 0.3333, 0.0693], ["N", 0.8333, 0.6667, 0.0693], ["N", 0.8333, 0.1667, 0.0693], ["Ga", 0.0, 0.5, 0.1111], ["Ga", 0.1667, 0.8333, 0.1111], ["Ga", 0.0, 0.0, 0.1111], ["Ga", 0.1667, 0.3333, 0.1111], ["Ga", 0.3333, 0.6667, 0.1111], ["Ga", 0.3333, 0.1667, 0.1111], ["Ga", 0.5, 0.5, 0.1111], ["Ga", 0.6667, 0.8333, 0.1111], ["Ga", 0.5, 0.0, 0.1111], ["Ga", 0.6667, 0.3333, 0.1111], ["Ga", 0.8333, 0.6667, 0.1111], ["Ga", 0.8333, 0.1667, 0.1111], ["N", 0.1667, 0.6667, 0.1248], ["N", 0.3333, 1.0, 0.1248], ["N", 0.1667, 0.1667, 0.1248], ["N", 0.3333, 0.5, 0.1248], ["N", 0.5, 0.8333, 0.1248], ["N", 0.5, 0.3333, 0.1248], ["N", 0.6667, 0.6667, 0.1248], ["N", 0.8333, 1.0, 0.1248], ["N", 0.6667, 0.1667, 0.1248], ["N", 0.8333, 0.5, 0.1248], ["N", 0.0, 0.8333, 0.1248], ["N", 1.0, 0.3333, 0.1248], ["Ga", 0.1667, 0.6667, 0.1667], ["Ga", 0.3333, 1.0, 0.1667], ["Ga", 0.1667, 0.1667, 0.1667], ["Ga", 0.3333, 0.5, 0.1667], ["Ga", 0.5, 0.8333, 0.1667], ["Ga", 0.5, 0.3333, 0.1667], ["Ga", 0.6667, 0.6667, 0.1667], ["Ga", 0.8333, 1.0, 0.1667], ["Ga", 0.6667, 0.1667, 0.1667], ["Ga", 0.8333, 0.5, 0.1667], ["Ga", 0.0, 0.8333, 0.1667], ["Ga", 1.0, 0.3333, 0.1667], ["N", 0.0, 0.5, 0.1804], ["N", 0.1667, 0.8333, 0.1804], ["N", 0.0, 0.0, 0.1804], ["N", 0.1667, 0.3333, 0.1804], ["N", 0.3333, 0.6667, 0.1804], ["N", 0.3333, 0.1667, 0.1804], ["N", 0.5, 0.5, 0.1804], ["N", 0.6667, 0.8333, 0.1804], ["N", 0.5, 0.0, 0.1804], ["N", 0.6667, 0.3333, 0.1804], ["N", 0.8333, 0.6667, 0.1804], ["N", 0.8333, 0.1667, 0.1804], ["Ga", 0.0, 0.5, 0.2223], ["Ga", 0.1667, 0.8333, 0.2223], ["Ga", 0.0, 0.0, 0.2223], ["Ga", 0.1667, 0.3333, 0.2223], ["Ga", 0.3333, 0.6667, 0.2223], ["Ga", 0.3333, 0.1667, 0.2223], ["Ga", 0.5, 0.5, 0.2223], ["Ga", 0.6667, 0.8333, 0.2223], ["Ga", 0.5, 0.0, 0.2223], ["Ga", 0.6667, 0.3333, 0.2223], ["Ga", 0.8333, 0.6667, 0.2223], ["Ga", 0.8333, 0.1667, 0.2223], ["N", 0.1667, 0.6667, 0.236], ["N", 0.3333, 1.0, 0.236], ["N", 0.1667, 0.1667, 0.236], ["N", 0.3333, 0.5, 0.236], ["N", 0.5, 0.8333, 0.236], ["N", 0.5, 0.3333, 0.236], ["N", 0.6667, 0.6667, 0.236], ["N", 0.8333, 1.0, 0.236], ["N", 0.6667, 0.1667, 0.236], ["N", 0.8333, 0.5, 0.236], ["N", 0.0, 0.8333, 0.236], ["N", 1.0, 0.3333, 0.236], ["H", 0.3333, 1.0, 0.2578], ["H", 0.1667, 0.1667, 0.2578], ["H", 0.3333, 0.5, 0.2578], ["H", 0.5, 0.8333, 0.2578], ["H", 0.6667, 0.6667, 0.2578], ["H", 0.6667, 0.1667, 0.2578], ["H", 0.8333, 0.5, 0.2578], ["H", 0.0, 0.8333, 0.2578], ["H", 1.0, 0.3333, 0.2578], ["O", 0.9852, 0.5152, 0.6403], ["O", 0.9623, 0.96, 0.6427], ["O", 0.7753, 0.3756, 0.8519], ["O", 0.6701, 0.3312, 0.7964], ["N", 0.2572, 0.0517, 0.911], ["Al", 0.6339, 0.6362, 0.6521], ["O", 0.9787, 0.2449, 0.7024], ["O", 0.8215, 0.1534, 0.6381], ["O", 0.2093, 0.8626, 0.963], ["O", 0.7402, 0.1304, 0.8831], ["O", 0.671, 0.0553, 0.6827], ["Al", 0.0416, 0.9591, 0.8382], ["N", 0.1331, 0.8229, 0.6427], ["O", 0.1098, 0.7532, 0.9141], ["Al", 0.8157, 0.483, 0.6539], ["O", 0.5796, 0.7388, 0.8094], ["Y", 0.7485, 0.6084, 0.7144], ["Al", 0.7333, 0.843, 0.748], ["Al", 0.9439, 0.6295, 0.9309], ["O", 0.157, 0.0238, 0.7385], ["Al", 0.3484, 0.3217, 0.6541], ["O", 0.7937, 0.1765, 0.8178], ["O", 0.3665, 0.7729, 0.7719], ["O", 0.344, 0.7164, 0.9648], ["N", 0.9459, 0.7798, 0.6953], ["O", 0.361, 0.3718, 0.8967], ["O", 0.3327, 0.5209, 0.7815], ["O", 0.3586, 0.235, 0.6846], ["Al", 0.4711, 0.5108, 0.8741], ["Y", 0.1222, 0.8007, 0.7194], ["O", 0.7705, 0.4879, 0.746], ["O", 0.6348, 0.7916, 0.6402], ["Y", 0.3102, 0.9463, 0.8222], ["Al", 0.1833, 0.8957, 0.8862], ["O", 0.0282, 0.2052, 0.9112], ["Y", 0.2396, 0.3374, 0.817], ["Y", 0.7911, 0.7443, 0.8797], ["O", 0.2815, 0.6393, 0.9148], ["O", 0.5985, 0.1716, 0.7317], ["Al", 0.4852, 0.7071, 0.7769], ["O", 0.4609, 0.3783, 0.8102], ["O", 0.4917, 0.4784, 0.6383], ["O", 0.2955, 0.6698, 0.6416], ["Y", 0.7575, 0.0327, 0.9217], ["Y", 0.1003, 0.4355, 0.9215], ["N", 0.7008, 0.8565, 0.9587], ["O", 0.0607, 0.7158, 0.7623], ["O", 0.3405, 0.9606, 0.7046], ["Y", 0.498, 0.7117, 0.9348], ["Y", 0.4442, 0.3177, 0.9327], ["Y", 0.9793, 0.5923, 0.8516], ["Al", 0.9625, 0.8061, 0.6573], ["Al", 0.1998, 0.0049, 0.9473], ["Al", 0.668, 0.148, 0.6515], ["O", 0.8377, 0.5664, 0.8976], ["Y", 0.2832, 0.6486, 0.8666], ["O", 0.3426, 0.1552, 0.9646], ["O", 0.5214, 0.1043, 0.84], ["O", 0.8406, 0.8162, 0.773], ["Al", 0.9709, 0.7759, 0.7846], ["O", 0.3554, 0.5078, 0.8488], ["N", 0.9372, 0.3974, 0.7668], ["Al", 0.8264, 0.4663, 0.7788], ["O", 0.217, 0.2392, 0.7718], ["O", 0.5592, 0.6715, 0.8919], ["O", 0.8675, 0.6077, 0.8041], ["Al", 0.47, 0.6229, 0.7159], ["N", 0.8555, 0.6884, 0.9552], ["O", 0.0187, 0.81, 0.8653], ["O", 0.1748, 0.3305, 0.9598], ["Al", 0.6979, 0.4189, 0.8805], ["Al", 0.6766, 0.2369, 0.8269], ["Al", 0.2076, 0.0619, 0.7755], ["O", 0.2245, 0.036, 0.8539], ["O", 0.8818, 0.1753, 0.9591], ["Al", 0.3505, 0.4123, 0.755], ["O", 0.3186, 0.8681, 0.8711], ["Y", 0.1587, 0.4376, 0.6869], ["N", 0.1002, 0.9336, 0.8027], ["O", 0.1367, 0.6272, 0.6908], ["N", 0.0343, 0.5507, 0.953], ["Y", 0.8621, 0.0467, 0.6764], ["O", 0.07, 0.3868, 0.8148], ["N", 0.5806, 0.6626, 0.7474], ["O", 0.8552, 0.9011, 0.9107], ["O", 0.5843, 0.6243, 0.6876], ["O", 0.4791, 0.3605, 0.7529], ["N", 0.8004, 0.639, 0.6416], ["Y", 0.4028, 0.1744, 0.726], ["Y", 0.3164, 0.0289, 0.6614], ["Y", 0.4914, 0.8398, 0.6665], ["O", 0.7827, 0.4474, 0.6897], ["Y", 0.0327, 0.1365, 0.7385], ["O", 0.3253, 0.1836, 0.6326], ["Al", 0.0366, 0.1702, 0.9482], ["O", 0.6931, 0.3168, 0.6385], ["N", 0.043, 0.1323, 0.8446], ["Al", 0.2128, 0.7208, 0.942], ["Y", 0.8068, 0.3246, 0.7242], ["O", 0.6275, 0.5143, 0.8611], ["N", 0.4915, 0.0152, 0.6402], ["Y", 0.7817, 0.9561, 0.8073], ["O", 0.6476, 0.9186, 0.7669], ["Al", 0.8574, 0.85, 0.9469], ["Al", 0.1392, 0.6673, 0.6546], ["Y", 0.9356, 0.2541, 0.8592], ["Y", 0.4939, 0.9463, 0.7415], ["N", 0.3027, 0.4528, 0.7195], ["Al", 0.4944, 0.2784, 0.7851], ["O", 0.2006, 0.3434, 0.6453], ["O", 0.8339, 0.8317, 0.8364], ["Y", 0.5105, 0.0624, 0.8878], ["O", 0.4961, 0.5054, 0.958], ["N", 0.3848, 0.0905, 0.7785], ["O", 0.5851, 0.2901, 0.9037], ["O", 0.8354, 0.9583, 0.7204], ["N", 0.0642, 0.4778, 0.8762], ["O", 0.9297, 0.1252, 0.7771], ["Al", 0.9323, 0.2716, 0.7919], ["O", 0.5356, 0.9278, 0.919], ["Y", 0.1599, 0.5902, 0.7842], ["Y", 0.6461, 0.5893, 0.8124], ["Y", 0.1799, 0.1679, 0.8841], ["O", 0.4586, 0.7752, 0.7095], ["O", 0.1785, 0.6914, 0.8264], ["N", 0.0339, 0.0085, 0.9594]]}, "definitions": "The barrier for holes is the channel's valence edge less the insulator's, and that for electrons is the insulator's conduction edge less the channel's. By our own rule, the glass's valence edge passes over one filled level for every 20 anions, which in oxides usually puts it 0.2 to 0.7 eV under the highest, and with nitrogen can put it further. Its conduction edge passes over up to as many empty levels that are spread over fewer than ten atoms.", "run_times": ["r²SCAN and HSE06 on the channel's crystal (4 atoms): 11 s on 16 vCPUs (Intel Xeon).", "melt, quench and vibrations of the glass with PET-MAD, 6 runs (109 atoms): 2,263 to 2,664 s each on 4 vCPUs (AMD EPYC).", "r²SCAN relaxation of the glass in the DFT code, 6 runs (109 atoms): 154 to 628 s each on 16 vCPUs (AMD EPYC, Intel Xeon).", "levels of the glass in the DFT code, once with HSE06 and twice with dielectric-dependent PBE0, 6 runs (109 atoms): 159 to 283 s each on 16 vCPUs (AMD EPYC).", "melt and quench of the insulator on the channel with PET-MAD, 10 runs (294 atoms): 724 to 4,471 s each on 16 vCPUs (AMD EPYC, Intel Xeon).", "r²SCAN relaxation of the stack in the DFT code, 10 runs (384 atoms): 407 to 1,516 s each on 16 vCPUs (AMD EPYC, Intel Xeon)."]}